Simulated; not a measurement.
{"formula": "MgNi2Zn2", "space_group": "P4/mbm", "property": "plasma frequency and Fermi velocity", "method": {"name": "r²SCAN", "program": "The DFT code and BoltzTraP2 26.3.1", "known_error": "In our tests on 28 metals, its plasma frequencies missed the measured ones by 13% in the median and were mostly too high, most of all in the magnets Fe and FeSn, at 1.7 and 2.6 times the measured."}, "notes": ["BoltzTraP2 interpolated the bands from 1017 irreducible k-points. The sums over the Fermi surface are at 300 K, without spin–orbit coupling. The plasma frequency is Drude's, unscreened. All electrons are taken to have one mean free path λ, which isn't calculated. Correlations that make electrons heavier are left out."], "values": {"plasma_frequency_eV": 5.18, "rms_fermi_velocity_1e5_m_per_s": 6.39, "resistivity_times_mean_free_path_1e-16_ohm_m2": 12.2, "lowest_plasma_frequency_eV": 4.45, "highest_plasma_frequency_eV": 5.51, "resistivity_times_mean_free_path_along_best_axis_1e-16_ohm_m2": 11.2, "resistivity_times_mean_free_path_along_worst_axis_1e-16_ohm_m2": 14.9}, "structure": {"cell": {"a": 6.954, "c": 2.723}, "sites": [["Mg", "2a", 0, 0, 0], ["Ni", "4h", 0.1687, 0.6687, 0.5], ["Zn", "4g", 0.3716, 0.8716, 0]], "relaxed_in": "r²SCAN", "starting_structure": "a calculated one from the Alexandria database"}, "ground_state": {"method": "r²SCAN", "program": "dft", "energy_above_hull_meV_per_atom": 77, "magnetic_order": "none"}, "notes_on_the_results": {"notes": ["The plasma frequency is 5.51 eV in the ab plane and 4.45 along c, with a root mean square of 5.18. On their own k-mesh, these sums have 0.33 states per eV and atom at the Fermi level.", "The resistivity times λ is 11.2 × 10⁻¹⁶ Ω m² in the ab plane and 14.9 along c, with a harmonic mean of 12.2."]}, "run_times": {"this_property": ["r²SCAN single point with band energies (10 atoms, 350 k-points, bands at 72 k-points): 39 s on 4 vCPUs (Intel Xeon).", "r²SCAN single point with band energies, 6 runs (10 atoms, 350 k-points): from 7 s (bands at 165 k-points) to 26 s (bands at 1,017 k-points) on 16 vCPUs, summing to 1.9 min.", "BoltzTraP2, band interpolation and Boltzmann transport, 4 runs (10 atoms): from 6 s (7 bands, 72 irreducible k-points) to 10 s (7 bands, 1,017 irreducible k-points) on 4 vCPUs (AMD EPYC), summing to 28 s.", "Together these used 36 vCPU-minutes."]}}